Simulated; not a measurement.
{"formula": "MnCu5Ga2", "space_group": "P4/mmm", "property": "magnetic moments under pressure", "method": {"name": "r²SCAN, from cells of slightly less and more volume with the shape and atoms relaxed, at 0 K", "program": "dft", "known_error": "In our tests of r²SCAN on three strongly magnetic metals, the net moment's fall with pressure was within 12% of the measured one in two of them, but three times too small in YFe₂, and in 29 crystals whose d ln m/d ln V was 1 or more, another meta-GGA found no magnetic order in half, and typically differed by a factor of two in the rest."}, "notes": ["The remaining notes are on the crystal's structure and ground state.", "r²SCAN can give a metal moments that are too large, or that the real one lacks, and can choose the wrong order."], "caution": "The crystal's structure or ground state is in some doubt; see the notes after the results.", "structure": {"cell": {"a": 4.171, "c": 5.781}, "sites": [["Mn", "1a", 0, 0, 0], ["Cu", "1d", 0.5, 0.5, 0.5], ["Cu", "4i", 0, 0.5, 0.2575], ["Ga", "1b", 0, 0, 0.5], ["Ga", "1c", 0.5, 0.5, 0]], "relaxed_in": "r²SCAN", "starting_structure": "a calculated one from the Open Quantum Materials Database"}, "values": {"log_moment_slope_with_log_volume": 0.43, "hydrostatic_bulk_modulus_GPa": 136}, "ground_state": {"method": "r²SCAN", "program": "dft", "energy_above_hull_meV_per_atom": 34, "magnetic_order": "antiferromagnetic"}, "notes_on_the_results": {"notes": ["With 2% less and more volume (steps of 0.02 in ln V), and the shape and atoms relaxed, in the same magnetic order, the pressure changes by +2.86 and −2.59 GPa, which is a bulk modulus of 136 GPa. Each 1% of volume changes a by 0.35% and c by 0.31%.", "The integral of the spin density's size, which is 0.57 μB per atom, changes by −0.89% when squeezed and by +0.85% when stretched, so d ln m/d ln V is 0.43.", "The remaining notes are on the crystal's structure and ground state.", "Against the structure on which the magnetic orders were first compared, the lowest one's relaxation strains the crystal by up to 2.2%."]}, "run_times": {"this_property": ["r²SCAN relaxation in a fixed cell, 7 runs (16 atoms, 432 k-points, spin-polarised): from 19 s (1 step) to 84 s (3 steps) on 16 vCPUs, summing to 5.2 min."]}}